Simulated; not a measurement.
{"formula": "KAg2IrBr8", "space_group": "P-1", "property": "electric field gradients and quadrupole couplings", "method": {"name": "r²SCAN+rVV10", "program": "dft", "known_error": "These runs use's own PAW data, which differ from the ground state's."}, "notes": ["The gradients are for atoms at rest. Vzz is the tensor's principal value of largest size. A coupling is the size of eQVzz/h, for the isotope's tabulated quadrupole moment Q (Stone, IAEA, INDC(NDS)-0833, 2021). A site's number counts its element's sites in the structure's order.", "Spin–orbit coupling is left out, which can move the gradients at and beside Ir. In our tests it moved some heavy elements' by next to nothing, and Bi's in Bi₂Se₃ by over half."], "caution": "Some of these results are doubtful; see the notes after them.", "structure": {"cell": {"a": 6.176, "b": 6.657, "c": 8.67, "alpha": 90.28, "beta": 96.38, "gamma": 109.62}, "sites": [["K", "1a", 0, 0, 0], ["Ag", "2i", 0.0092, 0.4799, 0.7533], ["Ir", "1b", 0, 0, 0.5], ["Br", "2i", 0.2327, 0.2524, 0.3229], ["Br", "2i", 0.2425, 0.7718, 0.4843], ["Br", "2i", 0.2648, 0.2248, 0.7213], ["Br", "2i", 0.2949, 0.6901, -0.0152]], "relaxed_in": "r²SCAN+rVV10", "starting_structure": "a calculated one from the Alexandria database"}, "values": {"sites": {"K": {"Vzz_1e21_V_per_m2": -1.45, "asymmetry": 0.9, "isotope": "39K", "quadrupole_coupling_size_MHz": 2.11, "highest_NQR_line_MHz": 1.19}, "Ag": {"Vzz_1e21_V_per_m2": -1.59, "asymmetry": 0.85}, "Ir": {"Vzz_1e21_V_per_m2": -12.0, "asymmetry": 0.38, "Vzz_axis": "at 74° to its shortest bond (to Br)", "isotope": "191Ir", "quadrupole_coupling_size_MHz": 237, "highest_NQR_line_MHz": 121}, "Br1": {"Vzz_1e21_V_per_m2": -35.9, "asymmetry": 0.89, "isotope": "79Br", "quadrupole_coupling_size_MHz": 268, "highest_NQR_line_MHz": 151}, "Br2": {"Vzz_1e21_V_per_m2": -33.7, "asymmetry": 0.7, "isotope": "79Br", "quadrupole_coupling_size_MHz": 252, "highest_NQR_line_MHz": 136}, "Br3": {"Vzz_1e21_V_per_m2": -35.7, "asymmetry": 0.8, "isotope": "79Br", "quadrupole_coupling_size_MHz": 267, "highest_NQR_line_MHz": 147}, "Br4": {"Vzz_1e21_V_per_m2": 33.0, "asymmetry": 0.31, "isotope": "79Br", "quadrupole_coupling_size_MHz": 247, "highest_NQR_line_MHz": 125}}}, "ground_state": {"method": "r²SCAN+rVV10", "program": "dft", "energy_above_hull_meV_per_atom": 38, "magnetic_order": "none"}, "notes_on_the_results": {"notes": ["By Löwdin's projections in the DFT code, Ir's d orbitals hold 7.73 electrons, and dxy + dx²−y² − (dxz + dyz)/2 − dz² is −0.15, with z along the axis of Vzz. These counts move charge from anions to cations, so they compare only between sites with like neighbours, and to about 0.03 electron. A positive imbalance makes Vzz more positive, but uneven p orbitals, which aren't counted, often outweigh it.", "The gradient at Ir is less sure than the known error says.", "At K, Ag, Br1, Br2, Br3 and Br4, a coarser mesh of k-points may change the gradient by up to a quarter, or by 0.04 × 10²¹ V/m² where it is small.", "Where the asymmetry is near 1, Vzz's sign and axis say little.", "The remaining notes are on the crystal's structure and ground state.", "In our runs, under 1% of the halogen-rich crystals that began from a measured structure were metals without moments. So the real crystal may distort, split its valences or take moments, and have a gap, though HSE06 seldom opened one in such a metal's own structure."]}, "run_times": {"this_property": ["r²SCAN+rVV10 single point with electric field gradients (12 atoms, 576 k-points): 2.3 min on 16 vCPUs (Intel Xeon).", "r²SCAN+rVV10 single point with electric field gradients on a coarser k-mesh as a check (12 atoms, 288 k-points): 1.9 min on 4 vCPUs (Intel Xeon).", "r²SCAN+rVV10 single point (12 atoms, 288 k-points): 54 s on 16 vCPUs (Intel Xeon).", "Together these used 59 vCPU-minutes."]}}